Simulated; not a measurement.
{"formula": "ZnS", "space_group": "P3m1", "property": "refractive index and optical absorption", "method": {"name": "r²SCAN by independent particles, moved to HSE06's gap, without excitons, local fields, phonons or spin–orbit coupling", "program": "dft", "known_error": "In our tests on 54 crystals with direct gaps over 1.2 eV, it missed the refractive index measured below the gap by 3% on average, while Abbe numbers were about a quarter too high, and absorption near the edge was often only half the measured."}, "notes": ["The onsets share the error of HSE06's gap. In our tests on 150 semiconductors to which it gave 1 to 4 eV, HSE06 missed the measured gap by 0.3 eV on average, and was up to about 1 eV too narrow in ionic ones.", "The remaining notes are on the crystal's structure and ground state.", "The gap in r²SCAN is typically 20 to 30% too narrow, by our tests."], "values": {"refractive_index_at_long_wavelengths": 2.28, "electronic_permittivity": 5.21, "refractive_index_at_589_nm": 2.37, "birefringence_at_long_wavelengths": 0.005, "birefringence_at_589_nm": 0.006, "abbe_number": 20, "onset_of_direct_absorption_at_1_per_μm_eV": 3.42, "onset_above_band_gap_eV": 0.03, "onset_of_direct_absorption_at_10_per_μm_eV": 4.62, "direct_absorption_at_589_nm_per_μm": 0, "efficiency_of_an_ideal_solar_cell_0.5_μm_thick_by_direct_absorption_percent": 1.6}, "measured": ["Measured on ZnS (phase not stated): electronic permittivity 5.105.", "Measured on ZnS (phase not stated): electronic permittivity 5.07 (square of refractive index, labelled sodium D line).", "Measured on ZnS (zincblende, F-43m): electronic permittivity 5.07.", "Measured on ZnS (phase not stated): refractive index 2.356 (298 K).", "Measured on ZnS (phase not stated): refractive index 2.4 (Ag-activated).", "Measured on ZnS (phase not stated): refractive index 2.37 (mean index).", "Measured on ZnS (wurtzite, P63mc): size of the birefringence 0.004 (single crystal, at 1400 nm).", "Measured on ZnS (wurtzite, P63mc): size of the birefringence 0.02."], "structure": {"cell": {"a": 3.81, "c": 62.288}, "sites": [["Zn", "1a", 0, 0, 0], ["Zn", "1a", 0, 0, 0.1001], ["Zn", "1a", 0, 0, 0.2001], ["Zn", "1a", 0, 0, 0.3501], ["Zn", "1a", 0, 0, 0.5001], ["Zn", "1a", 0, 0, 0.6501], ["Zn", "1a", 0, 0, 0.8], ["Zn", "1b", "1/3", "2/3", 0.1501], ["Zn", "1b", "1/3", "2/3", 0.3], ["Zn", "1b", "1/3", "2/3", 0.4001], ["Zn", "1b", "1/3", "2/3", 0.6], ["Zn", "1b", "1/3", "2/3", 0.7001], ["Zn", "1b", "1/3", "2/3", 0.85], ["Zn", "1b", "1/3", "2/3", 0.9501], ["Zn", "1c", "2/3", "1/3", 0.05], ["Zn", "1c", "2/3", "1/3", 0.2501], ["Zn", "1c", "2/3", "1/3", 0.45], ["Zn", "1c", "2/3", "1/3", 0.5501], ["Zn", "1c", "2/3", "1/3", 0.7501], ["Zn", "1c", "2/3", "1/3", 0.9], ["S", "1a", 0, 0, 0.0626], ["S", "1a", 0, 0, 0.1627], ["S", "1a", 0, 0, 0.3125], ["S", "1a", 0, 0, 0.4625], ["S", "1a", 0, 0, 0.6126], ["S", "1a", 0, 0, 0.7626], ["S", "1a", 0, 0, 0.9625], ["S", "1b", "1/3", "2/3", 0.1126], ["S", "1b", "1/3", "2/3", 0.2626], ["S", "1b", "1/3", "2/3", 0.3626], ["S", "1b", "1/3", "2/3", 0.5626], ["S", "1b", "1/3", "2/3", 0.6627], ["S", "1b", "1/3", "2/3", 0.8125], ["S", "1b", "1/3", "2/3", 0.9126], ["S", "1c", "2/3", "1/3", 0.0125], ["S", "1c", "2/3", "1/3", 0.2126], ["S", "1c", "2/3", "1/3", 0.4126], ["S", "1c", "2/3", "1/3", 0.5126], ["S", "1c", "2/3", "1/3", 0.7126], ["S", "1c", "2/3", "1/3", 0.8625]], "relaxed_in": "r²SCAN", "starting_structure": "a measured one from the Crystallography Open Database"}, "ground_state": {"method": "r²SCAN", "program": "dft", "energy_above_hull_meV_per_atom": 0, "magnetic_order": "none"}, "notes_on_the_results": {"notes": ["Every transition is moved up by 0.67 eV, which makes the least direct gap 3.39 eV, as in HSE06. That is also its band gap.", "The transition across r²SCAN's least direct gap, at Γ, is allowed: its Kane energy 2|p|²/m is 11.12 eV, as a mean over polarisations (11 across c and 12 along c). That is summed over the 7 transitions within about 0.03 eV of the lowest.", "The polarisations' onsets lie close together: their spread, from where one reaches 1 per μm to where all do, is 0.02 eV.", "Up to 10 eV, the mean ε₂, smoothed by 0.1 eV, has a peak of 14 at 7.1 eV."]}, "run_times": {"this_property": ["HSE06 single point with band energies (40 atoms, 36 k-points, bands at 1 k-point): 2.0 min on 32 vCPUs (AMD EPYC).", "r²SCAN single point with independent-particle optics (40 atoms, 64 k-points, 331 bands, k·p interpolation between the k-points): 77 s on 16 vCPUs (Intel Xeon).", "r²SCAN single point with independent-particle optics (40 atoms, 64 k-points, 1 k-point for the optics, 71 empty bands): 66 s on 16 vCPUs (Intel Xeon).", "Together these used 1.7 vCPU-hours."]}}